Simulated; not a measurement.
{"formula": "BaMgF4", "space_group": "Cmc2_1", "property": "the elastic constants, and the bulk, shear and Young's moduli", "method": {"name": "small strains, starting from the crystal as relaxed in PBE+D3", "program": "our DFT code", "run_in": "PBE+D3", "as_run": ["Our DFT code strained the relaxed crystal, in PBE+D3."], "by_quantity": ["bulk modulus: PBE+D3, Hill's mean"], "in_general": "The cell is strained slightly along each independent direction, its atoms are relaxed, and the elastic constants are read from the stresses, in the ground state's own method and magnetic order. The moduli are Hill's means for a dense polycrystal at 0 K. They say how a perfect crystal gives at first, and nothing of when it yields or breaks. Our DFT code, VASP or ABINIT gives the forces and stresses, and our own scripts fit the constants to them. Outside our DFT code they also relax the atoms, and they correct VASP's stress for its cutoff."}, "notes": ["Our DFT code strained the relaxed crystal, in PBE+D3."], "values": {"bulk_modulus_in_GPa": 59, "shear_modulus_in_GPa": 30, "Young's_modulus_in_GPa": 77}, "structure": {"cell": {"a": 4.129, "b": 14.689, "c": 5.866}, "sites": [["Ba", "4a", 0, 0.15, 0], ["Mg", "4a", 0, 0.4155, 0.041], ["F", "4a", 0, 0.0789, 0.5533], ["F", "4a", 0, 0.3032, 0.2331], ["F", "4a", 0, 0.3365, 0.7719], ["F", "4a", 0, 0.4727, 0.3576]], "relaxed_in": "PBE+D3", "starting_structure": "a measured one from the Crystallography Open Database"}, "notes_on_the_results": {"notes": ["Elastic constants in GPa (atoms relaxed under strains of about 1%, x along a and y in the plane of a and b): C₁₁ = 132, C₁₂ = 35.0, C₁₃ = 63.6, C₂₂ = 76.2, C₂₃ = 29.1, C₃₃ = 94.4, C₄₄ = 20.5, C₅₅ = 51.1, C₆₆ = 29.9.", "A polycrystal, by Hill's mean: bulk modulus 58.7 GPa, shear modulus 30.1 GPa, Young's modulus 77.2 GPa, Poisson's ratio 0.28."]}, "run_times": {"this_calculation": ["Our DFT code, PBE+D3 relaxation in a fixed cell for the elastic constants, 6 runs (12 atoms, 135 k-points, 6 steps): 11 to 25 s each on 16 vCPUs, summing to 96 s.", "Our DFT code, PBE+D3 relaxation in a fixed cell for the elastic constants (12 atoms, 135 k-points, 1 step): 6 s on 4 vCPUs (AMD EPYC).", "Together these used 26 vCPU-minutes."]}}